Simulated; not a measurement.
{"formula": "Ca2Ag3TaO6", "space_group": "C2/m", "property": "electric field gradients and quadrupole couplings", "method": {"name": "r²SCAN", "program": "dft", "known_error": "In our tests on 74 crystals, 83 quadrupole couplings of various elements lay typically 10% from the measured ones, and within 25% four times in five, though small ones can be far off."}, "notes": ["The gradients are for atoms at rest. Vzz is the tensor's principal value of largest size. A coupling is the size of eQVzz/h, for the isotope's tabulated quadrupole moment Q (Stone, IAEA, INDC(NDS)-0833, 2021). A site's number counts its element's sites in the structure's order.", "Spin–orbit coupling is left out, which can move the gradients at and beside Ta. In our tests it moved some heavy elements' by next to nothing, and Bi's in Bi₂Se₃ by over half.", "The remaining notes are on the crystal's structure and ground state.", "r²SCAN puts Cu's and Ag's filled d levels too high, so such a compound's gap is typically 0.8 to 1.5 eV too narrow, and can close."], "values": {"sites": {"Ag1": {"Vzz_1e21_V_per_m2": -19.9, "asymmetry": 0.03}, "Ag2": {"Vzz_1e21_V_per_m2": -20.0, "asymmetry": 0.04}, "Ca": {"Vzz_1e21_V_per_m2": 3.18, "asymmetry": 0.02, "isotope": "43Ca", "quadrupole_coupling_size_MHz": 3.14, "highest_NQR_line_MHz": 0.673}, "Ta": {"Vzz_1e21_V_per_m2": 14.9, "asymmetry": 0.03, "isotope": "181Ta", "quadrupole_coupling_size_MHz": 1143, "highest_NQR_line_MHz": 245}, "O1": {"Vzz_1e21_V_per_m2": 5.82, "asymmetry": 0.17, "Vzz_axis": "towards a neighbouring Ag", "isotope": "17O", "quadrupole_coupling_size_MHz": 3.6, "highest_NQR_line_MHz": 1.07}, "O2": {"Vzz_1e21_V_per_m2": 5.75, "asymmetry": 0.17, "Vzz_axis": "towards a neighbouring Ag", "isotope": "17O", "quadrupole_coupling_size_MHz": 3.56, "highest_NQR_line_MHz": 1.06}}}, "structure": {"cell": {"a": 5.827, "b": 10.102, "c": 6.546, "beta": 107.6}, "sites": [["Ag", "2a", 0, 0, 0], ["Ag", "4g", 0, 0.3477, 0], ["Ca", "4h", 0, 0.1667, 0.5], ["Ta", "2d", 0, 0.5, 0.5], ["O", "4i", 0.1522, 0, 0.3289], ["O", "8j", 0.0871, 0.3547, 0.3299]], "relaxed_in": "r²SCAN", "starting_structure": "a guess, made by putting other elements into another crystal's structure, and relaxing or resizing it with learned potentials"}, "ground_state": {"method": "r²SCAN", "program": "dft", "energy_above_hull_meV_per_atom": 0, "magnetic_order": "none"}, "notes_on_the_results": {"notes": ["By Löwdin's projections, O1's p orbital along the axis of Vzz holds 1.61 electrons, and the two across it 1.72 each on average; O2's p orbital along the axis of Vzz holds 1.61 electrons, and the two across it 1.72 each on average. These counts move charge from anions to cations, so they compare only between sites with like neighbours, and to about 0.03 electron. In our tests an imbalance of under 0.2 electron followed the gradient poorly."]}, "run_times": {"this_property": ["r²SCAN single point with electric field gradients (12 atoms, 245 k-points): 16 s on 4 vCPUs (AMD EPYC).", "r²SCAN single point (12 atoms, 245 k-points): 28 s on 4 vCPUs (AMD EPYC).", "Together these used 2.9 vCPU-minutes."]}}